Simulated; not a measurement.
{"material": "amorphous B₆₁N₃₉ at 2.630 g/cm³", "family": "covalent amorphous films", "design": {"base": "B", "second": "N", "second_percent": 39, "third": null, "third_percent": 0, "fourth": null, "fourth_percent": 0, "packing": 79}, "nominal_atomic_percent": {"B": 61.0, "N": 39.0}, "method": "One cell of this glass, which learned potentials quenched from the melt and DFT then relaxed. One cell's values scatter about the glass's. Springs hindered gas molecules from forming while it was hot, and where there is Si they also hinder any O from bonding to C or H. The density is an input. So fast a quench leaves far more dangling bonds than a real film has, and the composition may really crystallise or unmix. VASP then calculated the cells in r²SCAN+rVV10 at one k-point, without spin. A cell counts as relaxed if no force is over 0.15 eV/Å. A learned potential proposes how the ions follow a strain or a field, and directions in which it slides are pinned. That can leave one cell's modulus a fifth too high. The moduli are Voigt's averages, an upper bound. Neighbours are counted within 0.4 Å of the sum of their covalent radii but not across four-membered rings, and their means are over the atoms other than hydrogen. The mean bond length averages each kind of bond's median, and leaves out bonds to hydrogen. The formation energy is from the elements' crystals and molecules, whose runs had their own cutoff and k-meshes, with no correction. The electrons' responses are plain r²SCAN's. The spectrum is of independent electrons on a finer mesh, with the empty bands raised by HSE06's shift. The index is at 633 nm, from ε∞ in a finite field, with that spectrum's dispersion. A defect's absorption can pull a cell's index below √ε∞.", "check_against_measurements": {"summary": "Against measurements on deposited films, at their measured densities, this method's mean error, and its root-mean-square error in a change, were: Young's modulus 15% high and 31% (9 cases, and 4 with no value); index 31% high and 76% (10 cases, and 7 with no value); dielectric constant κ 4% low and 23% (13 cases, and 1 with no value). Over amorphous materials of all sorts, they were 1% high and 2% for 50 bond lengths, and 1% high and 13% for 53 coordination numbers. The index did no better than predicting no change. No formation energy or thermal conductivity was compared.", "properties": {"Young's modulus": {"bar": "missed, with an error in a change of 31%, against a bar of 22% and 143% for predicting no change", "least_change_taken_as_resolved": "37%"}, "dielectric constant κ": {"bar": "missed, with an error in a change of 23%, against a bar of 15% and 40% for predicting no change", "least_change_taken_as_resolved": "27%"}, "mean bond length": {"bar": "missed, with an error in a change of 2.7% among films, against a bar of 2% and 22% for predicting no change", "least_change_taken_as_resolved": "4%"}, "mean coordination number": {"bar": "missed, with an error in a change of 13% (15% among films), against a bar of 10% and 69% for predicting no change", "least_change_taken_as_resolved": "17%"}}, "failed": {"refractive index": "an error in a change of 76%, against a bar of 3.5% and 18% for predicting no change"}}, "atoms_in_the_cell": {"B": 61, "N": 39}, "density_g_per_cm3": 2.63, "youngs_modulus_gpa": 344.574, "mean_coordination": 3.86, "mean_bond_length_angstrom": 1.58, "formation_energy_ev_per_atom": -0.62, "pressure_gpa": 5.096, "bulk_modulus_gpa": 208.35, "shear_modulus_gpa": 140.715, "electronic_dielectric_constant": 6.098, "hse06_gap_between_levels_at_gamma_ev": 1.58, "failures": [], "structure_from_the_learned_potential": {"cubic_cell_side_angstrom": 9.131, "positions_angstrom": {"B": [[7.092, 0.278, 1.55], [2.263, 1.466, 0.463], [5.163, 1.764, 4.782], [0.855, 2.491, 5.348], [5.715, 5.746, 4.785], [2.998, 4.823, 0.93], [7.281, 7.532, 3.885], [2.628, 5.07, 5.193], [8.821, 1.04, 7.273], [2.626, 7.247, 0.641], [5.73, 1.755, 0.174], [3.425, 2.692, 8.823], [4.607, 0.294, 1.658], [3.629, 5.96, 7.977], [2.245, 3.332, 7.326], [8.46, 3.53, 3.569], [0.369, 6.602, 3.709], [2.762, 2.224, 6.123], [2.762, 0.723, 3.61], [8.969, 0.682, 0.761], [8.987, 7.917, 5.745], [0.85, 1.305, 8.729], [2.585, 4.97, 6.846], [2.52, 6.127, 2.998], [4.364, 1.322, 3.039], [4.182, 9.121, 4.253], [6.343, 5.872, 2.346], [5.557, 4.12, 0.646], [3.613, 8.404, 2.586], [5.199, 8.842, 3.069], [3.905, 4.258, 7.813], [7.289, 0.589, 4.187], [2.437, 0.358, 8.27], [1.6, 2.931, 8.957], [4.147, 8.641, 5.815], [0.553, 0.721, 5.088], [6.716, 6.32, 9.012], [2.015, 0.241, 6.518], [4.124, 0.66, 7.791], [7.67, 2.819, 1.429], [7.338, 2.74, 5.739], [6.384, 0.503, 6.619], [0.211, 8.831, 3.06], [7.211, 4.157, 7.834], [7.556, 8.468, 8.445], [5.068, 3.074, 7.064], [0.385, 3.24, 7.51], [6.853, 6.984, 6.509], [1.777, 8.857, 2.506], [5.19, 5.46, 7.442], [2.825, 7.287, 7.485], [5.997, 3.568, 3.637], [2.049, 1.303, 5.028], [0.407, 4.859, 1.79], [3.024, 0.956, 1.908], [0.329, 5.074, 9.047], [3.94, 4.011, 5.218], [4.453, 4.735, 2.895], [8.283, 7.134, 1.39], [1.452, 4.461, 4.173], [2.222, 7.148, 5.193]], "N": [[7.129, 7.211, 7.946], [1.017, 5.466, 3.12], [4.255, 2.615, 5.763], [6.42, 6.365, 3.703], [0.602, 3.395, 4.271], [8.666, 4.311, 8.041], [3.292, 6.087, 0.283], [0.78, 7.128, 5.002], [7.57, 7.694, 5.452], [8.597, 7.47, 2.959], [1.444, 4.27, 0.598], [8.165, 8.513, 0.675], [6.55, 1.285, 5.339], [8.843, 2.39, 6.389], [6.445, 2.902, 0.628], [4.66, 1.947, 8.243], [0.084, 6.086, 0.86], [6.554, 3.307, 6.879], [5.673, 4.594, 2.123], [6.667, 8.88, 3.137], [8.424, 3.871, 2.144], [4.969, 4.559, 4.317], [3.039, 6.385, 4.362], [4.022, 3.925, 0.239], [2.332, 8.016, 8.595], [8.055, 1.432, 1.542], [7.303, 3.431, 4.359], [2.81, 8.054, 6.219], [5.278, 2.34, 3.452], [5.829, 6.029, 6.193], [0.437, 9.095, 6.412], [6.176, 5.045, 8.573], [3.21, 4.96, 2.394], [5.009, 9.083, 6.877], [2.5, 7.485, 2.131], [7.44, 0.508, 7.581], [6.866, 6.599, 1.264], [5.803, 0.482, 0.812], [8.708, 0.6, 4.037]]}}, "structure_relaxed_by_dft": {"cubic_cell_side_angstrom": 9.131, "positions_angstrom": {"B": [[7.09, 0.276, 1.566], [2.24, 1.411, 0.488], [5.224, 1.817, 4.805], [0.862, 2.479, 5.332], [5.698, 5.76, 4.771], [3.011, 4.833, 0.941], [7.276, 7.529, 3.861], [2.65, 5.043, 5.217], [8.785, 1.056, 7.286], [2.647, 7.249, 0.648], [5.766, 1.747, 0.149], [3.459, 2.687, 8.853], [4.628, 0.304, 1.666], [3.58, 5.943, 7.976], [2.258, 3.302, 7.327], [8.484, 3.529, 3.57], [0.359, 6.596, 3.704], [2.77, 2.222, 6.123], [2.806, 0.767, 3.612], [8.959, 0.693, 0.73], [8.946, 7.918, 5.738], [0.854, 1.334, 8.706], [2.567, 4.955, 6.868], [2.509, 6.104, 3.025], [4.393, 1.333, 3.047], [4.146, 9.013, 4.229], [6.362, 5.857, 2.336], [5.576, 4.115, 0.626], [3.601, 8.397, 2.617], [5.221, 8.885, 3.088], [3.88, 4.265, 7.824], [7.294, 0.584, 4.203], [2.404, 0.357, 8.256], [1.646, 2.916, 8.987], [4.102, 8.622, 5.821], [0.543, 0.7, 5.125], [6.71, 6.327, 9.004], [1.96, 0.22, 6.541], [4.088, 0.677, 7.82], [7.691, 2.821, 1.422], [7.353, 2.774, 5.74], [6.34, 0.508, 6.638], [0.198, 8.829, 3.076], [7.209, 4.178, 7.83], [7.527, 8.484, 8.452], [5.066, 3.107, 7.049], [0.409, 3.261, 7.473], [6.818, 7.003, 6.501], [1.789, 8.855, 2.471], [5.149, 5.501, 7.421], [2.827, 7.292, 7.505], [6.013, 3.585, 3.597], [2.043, 1.278, 5.038], [0.41, 4.863, 1.799], [3.062, 0.963, 1.908], [0.336, 5.054, 9.055], [3.946, 3.977, 5.16], [4.466, 4.754, 2.885], [8.294, 7.126, 1.375], [1.464, 4.459, 4.189], [2.196, 7.143, 5.199]], "N": [[7.122, 7.224, 7.938], [1.008, 5.455, 3.138], [4.276, 2.607, 5.75], [6.421, 6.363, 3.686], [0.636, 3.365, 4.255], [8.671, 4.31, 8.041], [3.305, 6.092, 0.302], [0.758, 7.151, 4.983], [7.546, 7.695, 5.437], [8.604, 7.472, 2.944], [1.466, 4.251, 0.584], [8.175, 8.51, 0.664], [6.534, 1.26, 5.345], [8.836, 2.389, 6.366], [6.482, 2.905, 0.592], [4.665, 1.959, 8.252], [0.109, 6.075, 0.869], [6.55, 3.338, 6.865], [5.685, 4.572, 2.118], [6.686, 8.893, 3.126], [8.444, 3.862, 2.15], [4.969, 4.563, 4.298], [3.031, 6.376, 4.388], [4.036, 3.915, 0.249], [2.337, 8.026, 8.613], [8.077, 1.427, 1.553], [7.322, 3.446, 4.353], [2.764, 8.043, 6.226], [5.331, 2.329, 3.462], [5.796, 6.054, 6.175], [0.383, 9.08, 6.436], [6.157, 5.066, 8.554], [3.214, 4.961, 2.404], [4.952, 9.098, 6.885], [2.482, 7.5, 2.142], [7.393, 0.539, 7.608], [6.876, 6.593, 1.255], [5.807, 0.478, 0.802], [8.724, 0.584, 4.062]]}}, "run_times": ["melt and quenches on learned NEPs in LAMMPS, and an anneal on PET-MAD-S 1.6, 6 runs (100 atoms): 5,319 to 6,138 s each on 4 vCPUs (AMD EPYC).", "r²SCAN+rVV10 relaxation in VASP, 4 runs (100 atoms): 309 to 681 s each on 16 vCPUs (AMD EPYC, Intel Xeon).", "r²SCAN response to a field in VASP, 2 runs (100 atoms): 417 to 705 s each on 16 vCPUs (AMD EPYC, Intel Xeon).", "r²SCAN+rVV10 force constants in VASP, 2 runs (100 atoms): 651 to 696 s each on 16 vCPUs (AMD EPYC).", "r²SCAN+rVV10 elastic constants in VASP, 4 runs (100 atoms): 405 to 1,089 s each on 16 vCPUs (AMD EPYC, Intel Xeon).", "HSE06 levels in VASP, 2 runs (100 atoms): 51 to 75 s each on 16 vCPUs (AMD EPYC, Intel Xeon).", "r²SCAN optical spectrum in VASP, 2 runs (100 atoms): 269 to 320 s each on 16 vCPUs (AMD EPYC)."]}